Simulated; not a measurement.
{"formula": "Ag3Sc(PO4)2", "space_group": "C2/m", "property": "Seebeck coefficient against doping and temperature", "of": {"carriers": "electrons"}, "method": {"name": "Boltzmann equation at a constant relaxation time, on r²SCAN's bands with spin–orbit coupling", "program": "The DFT code and BoltzTraP2 26.3.1", "known_error": "In our only tests with gaps over 1 eV in r²SCAN, on three oxides and TiCoSb, whose gaps reach 2.2 eV, it fell short of all 14 measured coefficients, typically by a third."}, "notes": ["BoltzTraP2 interpolated the bands from 154 k-points that symmetry leaves distinct, and misses further points near the edges by about 1 meV.", "Each mass is that of one parabolic band with as many electrons and the same conductivity or Seebeck coefficient.", "The values without an axis are for grains of all orientations side by side. In so low a symmetry the axes are the conductivity's principal ones, which are found anew at each doping and temperature.", "While one sign of carrier conducts, the coefficient depends on how the relaxation time changes with energy, and not on its length. The second set of values has scattering in proportion to the density of states, which in doped crystals missed measurements by more, nearly always falling short, and sometimes had the wrong sign.", "The highest power factor is sought among the dopings of 10¹⁷ to 10²¹ per cm³ that give the coefficient the carriers' own sign, and leave the Fermi level within 0.5 eV of the gap.", "Doping only moves the Fermi level in the static crystal's bands, which is crude at 10²¹ per cm³. Phonon drag and polarons are left out, and whether the crystal can be so doped or so heated isn't calculated.", "The remaining notes are on the crystal's structure and ground state.", "r²SCAN puts Cu's and Ag's filled d levels too high, so such a compound's gap is typically 0.8 to 1.5 eV too narrow, and can close."], "values": {"net_doping_per_cm3": [1e+18, 1e+19, 1e+20, 1e+21], "seebeck_coefficient_microvolt_per_K": {"300 K": [-433, -240, -85, -20], "600 K": [-525, -329, -149, -40], "900 K": [-580, -382, -195, -60]}, "seebeck_coefficient_with_scattering_by_density_of_states_microvolt_per_K": {"300 K": [-382, -193, -54, -1], "600 K": [-472, -276, -103, -3], "900 K": [-523, -326, -142, -12]}, "seebeck_coefficient_by_axis_microvolt_per_K": {"best conducting": {"300 K": [-434, -241, -86, -23], "600 K": [-526, -330, -150, -47], "900 K": [-581, -384, -197, -71]}, "second": {"300 K": [-433, -240, -84, -14], "600 K": [-524, -328, -147, -25], "900 K": [-577, -380, -191, -33]}, "third": {"300 K": [-433, -240, -85, -22], "600 K": [-524, -328, -148, -46], "900 K": [-580, -383, -195, -69]}}, "conductivity_over_relaxation_time_1e18_per_ohm_m_s": {"300 K": [0.044, 0.44, 4.2, 30], "600 K": [0.042, 0.42, 4.0, 29], "900 K": [0.039, 0.39, 3.8, 28]}, "conductivity_over_relaxation_time_by_axis_1e18_per_ohm_m_s": {"best conducting": {"300 K": [0.055, 0.55, 5.2, 40], "600 K": [0.052, 0.52, 5.0, 39], "900 K": [0.05, 0.49, 4.8, 38]}, "second": {"300 K": [0.044, 0.44, 4.1, 27], "600 K": [0.042, 0.41, 3.9, 26], "900 K": [0.039, 0.39, 3.7, 24]}, "third": {"300 K": [0.034, 0.33, 3.1, 23], "600 K": [0.032, 0.31, 3.0, 22], "900 K": [0.03, 0.3, 2.8, 22]}}, "fermi_level_above_the_conduction_band_bottom_eV": {"300 K": [-0.06, 0.0, 0.12, 0.47], "600 K": [-0.19, -0.06, 0.1, 0.46], "900 K": [-0.33, -0.15, 0.06, 0.45]}, "conductivity_mass_in_electron_masses": {"300 K": [0.64, 0.64, 0.68, 0.95], "600 K": [0.67, 0.68, 0.71, 0.97], "900 K": [0.72, 0.72, 0.75, 1.0]}, "seebeck_mass_in_electron_masses": {"300 K": [0.63, 0.63, 0.64, 0.67], "600 K": [0.64, 0.64, 0.65, 0.67], "900 K": [0.65, 0.65, 0.66, 0.68]}, "highest_power_factor_over_relaxation_time_1e10_W_per_m_K2_s": {"300 K": 3.3, "600 K": 8.9, "900 K": 15}, "doping_at_that_power_factor_per_cm3": {"300 K": 4e+19, "600 K": 1e+20, "900 K": 2e+20}, "seebeck_coefficient_at_that_power_factor_microvolt_per_K": {"300 K": -130, "600 K": -136, "900 K": -143}, "gap_of_these_bands_eV": 2.11}, "structure": {"cell": {"a": 8.801, "b": 5.48, "c": 7.385, "beta": 96.54}, "sites": [["Ag", "2a", 0, 0, 0], ["Ag", "4i", 0.3621, 0, 0.8425], ["Sc", "2c", 0, 0, 0.5], ["P", "4i", 0.3312, 0, 0.2879], ["O", "4i", 0.2209, 0, 0.4317], ["O", "4i", 0.2422, 0, 0.095], ["O", "8j", 0.0632, 0.2728, 0.6958]], "relaxed_in": "r²SCAN", "starting_structure": "a calculated one, made by putting other elements into a structure from the Materials Project or the Crystallography Open Database and relaxing it with the learned potential PET-OMat"}, "ground_state": {"method": "r²SCAN", "program": "dft", "energy_above_hull_meV_per_atom": 17, "magnetic_order": "none"}, "notes_on_the_results": {"notes": ["The bands have a gap of 2.11 eV, against a gap of 2.13 eV without spin–orbit coupling.", "Within 0.3 eV of their bottom, the conduction bands have minima at Γ (one valley)."]}, "run_times": {"this_property": ["r²SCAN+SOC single point with band energies, 3 runs (14 atoms, 63 k-points): from 10 s (bands at 5 k-points) to 19 s (bands at 72 k-points) on 16 vCPUs (AMD EPYC), summing to 45 s.", "BoltzTraP2, band interpolation and Boltzmann transport (14 atoms, 8 bands, 154 irreducible k-points): 6 s on 4 vCPUs (Intel Xeon).", "BoltzTraP2, band interpolation and search for valleys (14 atoms, 8 bands, 154 irreducible k-points): 3 s on 4 vCPUs (Intel Xeon).", "Together these used 13 vCPU-minutes."]}}